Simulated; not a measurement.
{"formula": "MgNpCl6", "space_group": "R-3", "property": "band gap", "method": {"name": "HSE06, without phonons or spin–orbit coupling", "program": "dft", "known_error": "We have no test on such magnets, and in our tests on four magnetic dioxides of actinides HSE06 missed the measured gap by 0.3 eV on average."}, "notes": ["Spin–orbit coupling, which is left out, splits a partly filled f shell, and may change this gap markedly.", "Coordinates of k are in the reciprocal axes of the conventional cell.", "The remaining notes are on the crystal's structure and ground state.", "A partly filled 5f shell has several states in r²SCAN, and a calculation can end in one that is up to 0.1 eV per atom above the lowest, with another gap and another ranking of the magnetic orders.", "The ground state's moments on neptunium are the spins alone, without the orbital moments that spin–orbit coupling brings. The real moments on neptunium, and their order, may be quite different, or they may vanish.", "r²SCAN puts the filled 5f levels of neptunium too high and the empty ones too low, so the real gap may be much wider than r²SCAN's, as it was by 1.5 to 2 eV in our tests of three dioxides.", "r²SCAN+rVV10 can choose the wrong magnetic order, or give one to a crystal that really has none."], "caution": "The crystal's structure or ground state is in some doubt; see the notes after the results.", "values": {"band_gap_eV": 3.36, "gap_type": "direct", "valence_top_at": "zone-boundary point k = (0.5, 0, 0.5)", "conduction_bottom_at": "zone-boundary point k = (0.5, 0, 0.5)", "least_direct_gap_eV": 3.36, "band_gap_with_spin_orbit_eV": null}, "structure": {"cell": {"a": 6.308, "c": 17.671}, "sites": [["Mg", "3a", 0, 0, 0], ["Np", "3b", 0, 0, 0.5], ["Cl", "18f", 0.0079, 0.3404, 0.7477]], "relaxed_in": "r²SCAN+rVV10", "starting_structure": "a calculated one from the Alexandria database"}, "ground_state": {"method": "r²SCAN+rVV10", "program": "dft", "energy_above_hull_meV_per_atom": 16, "band_gap_eV": 1.69, "band_gap_with_spin_orbit_eV": 1.59, "magnetic_order": "ferromagnetic", "kind_of_order_is_decided_in_this_method": false}, "notes_on_the_results": {"notes": ["Both edges belong to the majority spin.", "The conduction bands are as low at the zone-boundary point k = (0, 0, 1.5), to within 0.01 eV.", "HSE06 with spin–orbit coupling isn't set up here for magnets. The change that the coupling makes in r²SCAN+rVV10 would leave a gap of 3.26 eV, but what it does to this partly filled shell there needn't hold in HSE06.", "The remaining notes are on the crystal's structure and ground state.", "The magnetic order is undecided, since the lowest states are too close to rank with confidence."]}, "run_times": {"this_property": ["HSE06 single point with band energies, 2 runs (8 atoms, 48 k-points, bands at 8 k-points, spin-polarised): 3.9 to 4.7 min each on 16 vCPUs (Intel Xeon).", "PBEsol+U single point, 2 runs (8 atoms, 3×3×3 k-mesh, spin-polarised): 8 to 20 s each on 4 vCPUs (Intel Xeon).", "PBEsol+U search for the lowest filling of the orbitals (8 atoms, 3×3×3 k-mesh, spin-polarised, light settings): 23 s on 4 vCPUs (Intel Xeon).", "Together these used 2.4 vCPU-hours."]}}